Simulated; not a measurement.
{"material": "amorphous Ni₅₇W₄₃", "nominal_atomic_percent": {"Ni": 57.0, "W": 43.0}, "how_its_cells_were_made": "The learned potential PET-MAD-S 1.6 cooled 6 melts of about 100 atoms (starting temperature 2300 to 2400 K) at 18 to 56 K/ps, with its pressure corrected to DFT's, to 45% of their starting temperature, and then to 300 K in a few ps. VASP, in r²SCAN at one k-point, without spin, then relaxed each glass's atoms and volume at 0 K. So fast a quench leaves more disorder than a real glass has, and the composition may really crystallise or unmix.", "cell": "Number 1 of 5. One cell's values scatter about the glass's.", "atoms_in_the_cell": {"Ni": 57, "W": 43}, "structure": {"method": "A learned potential's quench, relaxed in r²SCAN by VASP.", "cubic_cell_side_angstrom": 10.889, "positions_angstrom": {"Ni": [[10.63, 7.56, 10.78], [9.06, 0.21, 5.56], [8.71, 3.96, 10.29], [2.27, 9.6, 0.8], [2.53, 8.23, 3.21], [9.51, 1.46, 10.11], [4.03, 1.79, 6.02], [5.79, 5.92, 1.51], [2.17, 4.64, 1.08], [8.26, 3.55, 3.95], [6.35, 0.93, 6.56], [8.88, 8.8, 1.42], [7.62, 7.7, 8.54], [10.32, 4.54, 3.36], [6.85, 9.56, 5.47], [2.88, 6.36, 4.91], [4.55, 10.21, 6.43], [3.63, 4.03, 4.55], [3.39, 6.87, 7.98], [8.31, 0.23, 1.19], [2.45, 2.46, 7.91], [2.83, 4.66, 6.8], [9.93, 6.78, 2.25], [0.71, 9.26, 4.21], [6.83, 7.13, 5.21], [7.21, 4.79, 5.72], [3.64, 6.04, 2.67], [3.57, 1.79, 3.52], [9.88, 10.68, 3.02], [3.09, 1.29, 1.13], [8.58, 9.24, 7.01], [3.84, 10.27, 2.52], [10.72, 10.51, 8.74], [4.97, 2.23, 10.62], [6.77, 0.37, 10.3], [10.03, 8.05, 8.55], [5.72, 5.39, 3.84], [0.3, 3.24, 9.56], [1.15, 4.67, 5.1], [5.76, 3.26, 6.97], [0.68, 4.01, 7.45], [1.34, 5.82, 2.94], [3.54, 7.92, 10.23], [0.45, 0.37, 5.16], [3.97, 5.61, 0.03], [7.48, 2.32, 0.6], [6.52, 3.48, 2.35], [2.81, 10.57, 4.71], [5.29, 8.02, 6.94], [6.72, 8.71, 10.86], [0.36, 8.72, 2.03], [9.22, 3.23, 8.11], [3.83, 9.39, 8.48], [10.23, 2.28, 4.45], [8.13, 2.47, 6.1], [8.62, 6.01, 4.17], [0.8, 2.1, 0.67]], "W": [[8.98, 8.76, 4.34], [4.98, 5.7, 6.27], [1.36, 0.45, 2.75], [0.04, 6.93, 4.64], [9.74, 4.4, 5.94], [7.27, 7.32, 2.67], [2.68, 8.41, 6.1], [4.21, 3.7, 2.0], [0.94, 6.52, 7.06], [4.55, 8.07, 1.55], [5.29, 0.23, 4.37], [1.78, 2.36, 5.39], [1.44, 3.19, 2.87], [10.71, 4.9, 0.68], [8.98, 6.83, 6.54], [7.32, 5.11, 8.21], [10.77, 10.58, 0.54], [1.5, 8.66, 9.11], [4.8, 8.35, 4.28], [1.9, 7.1, 0.98], [4.56, 1.08, 8.41], [2.17, 0.02, 7.18], [9.59, 2.34, 1.94], [5.85, 2.87, 4.56], [5.56, 1.22, 1.86], [8.34, 4.84, 1.8], [9.95, 5.56, 8.88], [10.79, 1.6, 7.27], [8.24, 6.63, 10.78], [6.25, 4.4, 10.67], [0.12, 9.14, 6.55], [2.06, 0.44, 9.77], [4.41, 4.34, 8.67], [7.81, 1.11, 3.68], [8.77, 9.63, 9.93], [6.52, 9.73, 2.37], [8.41, 0.61, 7.91], [2.73, 3.12, 10.23], [1.73, 5.74, 9.53], [5.54, 6.84, 9.38], [6.33, 9.84, 8.29], [4.55, 10.3, 10.8], [6.97, 2.5, 8.99]]}}, "density": {"method": "The volume that VASP's r²SCAN gave after the learned potential's quench.", "known_error": "Against 31 measured amorphous metals it was 3% high on average, and its root-mean-square error in a change was 9%.", "g_per_cm3": 14.5}, "resistivity": {"method": "Calculated by the Kubo–Greenwood formula, in r²SCAN without spin, by our plane-wave PAW DFT code, at 500 eV on a shifted 3×3×3 mesh. The formula's delta function is broadened to a half-width of 0.1 eV at 1/e of its height. The conductivity is averaged over the axes. The structure is VASP's relaxed one, with no thermal motion, so the temperature enters only by the Fermi function. Spin–orbit coupling, localisation beyond the cell, and a real sample's impurities, voids and surfaces are left out.", "known_error": "It narrowly missed our bar on 93 measured amorphous metals with under 40% of Mn, Fe and Co. It was about 10% low on average, and the root-mean-square error of the logarithm was 26% (32% among films), against 53% for one constant. By a split made afterwards, the 71 that are based on transition metals give 21% against 28%, with 83% of clearly different pairs in the right order, where our bar is 85%. All ten that measure over 300 µΩ cm came out at 0.4 to 0.7 of that. Only one of the 93 held nitrogen, and none was a boride or phosphide of an early transition metal.", "at_300_k_microohm_cm": 139.0, "at_other_broadenings_microohm_cm": {"0.05 eV": 153.0, "0.2 eV": 136.0, "0.4 eV": 133.0}, "notes_on_the_results": {"cautions": ["Among the checked alloys that were calculated at 100 to 200 µΩ cm, one constant did as well as this method (22%), so a small difference from another such alloy may not be real."]}}, "density_of_states": {"method": "Our sums over the same levels, in r²SCAN without spin, by our plane-wave PAW DFT code, each broadened by exp(−x²/s²) with s = 0.15 eV, and counting both spins.", "known_error": "It wasn't checked against measurements. A measured Sommerfeld coefficient is larger than the bare one, by the electrons' coupling to vibrations and spins.", "at_the_fermi_level_per_ev_and_atom": 0.87}, "run_times": ["r²SCAN ground state and Kubo–Greenwood sums in our DFT code (100 atoms): 257 s on 16 vCPUs (AMD EPYC)."]}